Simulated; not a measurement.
{"formula": "MgCd3Se4", "space_group": "P-43m", "property": "point defect", "of": {"defect": "F on Se's site"}, "method": {"name": "HSE06 supercell at one k-point, with the atoms held where r²SCAN+rVV10 left them after a search in PBEsol, and corrected for its size", "program": "VASP 6.6.1, with our DFT code for the band gap and the permittivities, and pydefect 0.10.1 for the correction", "known_error": "Twenty donors' levels were 0.13 eV from measured ones on average, but the eight deeper than 0.1 eV were 0.3 off and the worst 1.2."}, "notes": ["Charges from +1 to −1 were calculated, in a supercell of 48 atoms whose images lie 10.5 Å apart. There, at one mean-value k-point, away from Γ, VASP relaxed ten defect structures with PBEsol, and then, with r²SCAN+rVV10, the best at each charge that the defect held. A relaxation stops, often at its first step in the second functional, once it is predicted to gain under 4 meV more in the first or 8 meV in the second, and that gain is counted. One that runs out of steps may have up to 50 meV left. The size correction (after Kumagai and Oba) uses a static permittivity of 8.8.", "Only the nearest neighbours are listed, so longer bonds may be left out.", "The remaining notes are on the crystal's structure and ground state.", "The gap in r²SCAN+rVV10 is typically 20 to 30% too narrow, by our tests."], "caution": "Some of these results are doubtful; see the notes after them.", "structure": {"cell": {"a": 6.057}, "sites": [["Mg", "1a", 0, 0, 0], ["Cd", "3c", 0, 0.5, 0.5], ["Se", "4e", 0.2446, 0.2446, 0.2446]], "relaxed_in": "r²SCAN+rVV10", "starting_structure": "a calculated one from the Open Quantum Materials Database"}, "values": {"host_band_gap_eV": 2.04, "stable_charges": [1, 0], "further_charges_may_be_stable": true, "transition_levels": [{"charges": "+1/0", "above_valence_band_eV": null, "below_conduction_band_eV": null}]}, "ground_state": {"method": "r²SCAN+rVV10", "program": "our DFT code", "energy_above_hull_meV_per_atom": 8, "magnetic_order": "none"}, "notes_on_the_results": {"notes": ["VASP then ran HSE06 on two of the defect's structures and on the perfect cell, with the atoms held. Those are the states that were stable in r²SCAN or might become so, and the hybrid hasn't tested any other charge. The valence-band top is the perfect cell's highest level, moved by r²SCAN's step from its k-point to the true top, and the gap of 2.0 eV is HSE06's by our DFT code.", "As the Fermi level rises through the gap, the defect's charge goes from +1 to 0. (+1/0) isn't settled: at a charge of 0, the search for a trapped electron found only one that has at most a quarter of its orbital on any one atom, and whose depth this method can't give. Whatever that state's energy, the charges +1 and −1 cross 2.03 eV above the valence-band top and 0.01 eV below the conduction-band bottom, so the donor level is at least that deep. It isn't known whether the defect can turn negative.", "Counting from the valence-band top, the study from r²SCAN+rVV10's energies, in the same gap, has (+1/−1) unsettled at 1.79 eV.", "At a charge of +1, it has 1 Mg at 1.87 Å and 1 Cd at 2.32 Å, where Se had 1 Mg at 2.57 Å and 3 Cd at 2.64 Å (of which 2 Cd are now 3.54 to 3.61 Å away), and lies 0.7 Å off the site."]}, "run_times": {"this_property": ["Our DFT code, r²SCAN single point, 2 runs (8 atoms): 5 s (54 k-points) and 8 s (256 k-points) on 4 vCPUs.", "Our DFT code, r²SCAN single point with band energies, 3 runs (8 atoms): from 3 s (54 k-points, bands at 2 k-points) to 10 s (5×5×5 k-mesh, bands at 4 k-points) on 4 vCPUs, summing to 23 s.", "Our DFT code, HSE06 single point (8 atoms, 54 k-points): 14 s on 16 vCPUs (AMD EPYC).", "Our DFT code, r²SCAN DFPT Γ-point phonons, permittivity and Born charges with their ground state (8 atoms, 5×5×5 k-mesh, further k-points of its own for the field's response): 40 s on 16 vCPUs (AMD EPYC).", "pydefect, finite-size charge corrections, 15 runs: 2 to 3 s each on 4 vCPUs (AMD EPYC), summing to 39 s.", "Its runs, timed or not, include those on the perfect crystal, and the semilocal search for the defect's structures."]}}